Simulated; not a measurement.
{"formula": "Y2Pt4InSn3", "space_group": "P-4m2", "property": "Mössbauer parameters", "of": {"nucleus": "119Sn"}, "method": {"name": "r²SCAN", "program": "dft", "known_error": "In our tests its isomer shifts missed 27 measured ones by 0.12 mm/s on average, and its splittings were typically a quarter off, and too large for tin(II)."}, "notes": ["The parameters are for atoms at rest. Velocities are for the γ ray of 23.87 keV. The splitting has the sign of eQVzz, for the excited level's tabulated quadrupole moment Q of −132 mb (Stone, IAEA, INDC(NDS)-0833, 2021). A site's number counts its element's sites in the structure's order.", "The isomer shift is against CaSnO₃ or SnO₂, from the density at the nucleus by a straight line that is fitted to the measured shifts of 27 sites. How well it ranks similar crystals hasn't been tested.", "Spin–orbit coupling is left out, which can move the gradients at and beside Pt, In and Sn. In our tests it moved some heavy elements' by next to nothing, and Bi's in Bi₂Se₃ by over half."], "values": {"sites": {"Sn1": {"isomer_shift_mm_per_s": 1.51, "quadrupole_splitting_mm_per_s": 0.22, "Vzz_1e21_V_per_m2": -2.62, "asymmetry": 0, "Vzz_axis": "along c"}, "Sn2": {"isomer_shift_mm_per_s": 1.45, "quadrupole_splitting_mm_per_s": 0.29, "Vzz_1e21_V_per_m2": -3.48, "asymmetry": 0.17, "Vzz_axis": "along c (towards a neighbouring Pt)"}}, "mean_isomer_shift_mm_per_s": 1.47}, "structure": {"cell": {"a": 4.449, "c": 10.956}, "sites": [["Y", "2g", 0, 0.5, 0.24], ["Pt", "1a", 0, 0, 0], ["Pt", "1b", 0.5, 0.5, 0], ["Pt", "2g", 0, 0.5, 0.6377], ["In", "1c", 0.5, 0.5, 0.5], ["Sn", "1d", 0, 0, 0.5], ["Sn", "2g", 0, 0.5, 0.87]], "relaxed_in": "r²SCAN", "starting_structure": "a guess, made by putting other elements into a known structure and scaling its cell"}, "ground_state": {"method": "r²SCAN", "program": "dft", "energy_above_hull_meV_per_atom": 119, "magnetic_order": "none"}, "notes_on_the_results": {"notes": ["By Löwdin's projections, Sn1's valence shell holds 1.30 s and 2.85 p electrons, of which the p orbital along the axis of Vzz holds 1.03 electrons, and the two across it 0.91 each on average; Sn2's valence shell holds 1.37 s and 2.98 p electrons, of which the p orbital along the axis of Vzz holds 0.96 electrons, and the two across it 1.01 each on average. These counts move charge from anions to cations, so they compare only between sites with like neighbours, and to about 0.03 electron. In our tests an imbalance of under 0.2 electron followed the gradient poorly. In a few test crystals an s electron was worth about +3.6 mm/s of shift, and a p electron −0.4."]}, "run_times": {"this_property": ["r²SCAN single point with electric field gradients (10 atoms, 1,960 k-points): 27 s on 16 vCPUs (AMD EPYC).", "r²SCAN single point with electric field gradients (10 atoms, 784 k-points): 52 s on 4 vCPUs (AMD EPYC).", "r²SCAN single point (10 atoms, 384 k-points): 38 s on 4 vCPUs (AMD EPYC).", "Together these used 13 vCPU-minutes."]}}